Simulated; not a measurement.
{"series": "Core levels after adsorption of CoCp(CO)2 on hydroxylated amorphous oxides", "what_changes": "the oxide", "about": "These values are gathered from the members' own records, and the series may have further members that aren't given here. A pair of members is compared in the methods that have both. The methods disagree on it if two put it in opposite orders, each by more than any stated margin, and it's otherwise too close to tell if one is within that margin. Signs are counted likewise. A percentage is null where the mean size is within the margin. Agreement between methods doesn't show that they're right.", "quantities": [{"quantity": "Co 2p3/2 binding energy from the clean face's vacuum level, in eV", "methods_and_checks": ["Plane-wave PAW DFT in VASP 6.6.1, as the difference of total energies with and without a core hole, corrected on a surface for the hole's periodic images. Each functional takes the same structure, which r²SCAN+rVV10 in our DFT code relaxed, mostly from a learned potential's proposal. Each element's binding energies are tied to one measured line, so the functionals' agreement on their size shows little, and it's their changes between members that test them. The runs have a frozen core, and on our test molecules r²SCAN's 2p shifts of Al, Si, P and S were on average 6 to 7% larger than all-electron PySCF's, by up to 0.6 eV, and some metals' were off by as large a share or more. A small shift whose initial- and final-state parts nearly cancel can be off by a larger one. A member with unlike atoms of an element gives the sort that its note names. Unless the quantity names an element, that atom can be of another element from one member to the next, as the one that binds comes first. Outside metals each face has its own zero, its vacuum level, so a change of binding energy between faces includes that of their potentials, and spectra wouldn't show it as it stands. Members can differ in their site and coverage, and their own records have the known errors."], "members": [{"member": "amorphous Al₂O₃ with 7.2 OH per nm²", "note": "2p3/2 of Co in CoCp(CO)2, bonded to 7 C; its sort is unchecked against measurements", "r²SCAN": 786.62, "HSE06": 786.63, "PBEsol": 786.5}, {"member": "amorphous SiO₂ with 4.1 OH per nm²", "note": "2p3/2 of Co in CoCp(CO)2 (which has no bond to the surface), bonded to 7 C; its sort is unchecked against measurements", "r²SCAN": 786.28, "HSE06": 786.29, "PBEsol": 786.2}, {"member": "amorphous InGaZnO₄ with 6.9 OH per nm²", "note": "2p3/2 of Co in CoCp(CO)2 (which has no bond to the surface), bonded to 7 C; its sort is unchecked against measurements", "r²SCAN": 786.17, "HSE06": 786.2, "PBEsol": 786.05}], "agreement": {"margin": 0.1, "all methods": {"on_each_member's_sign": {"agree": 3, "disagree": 0}, "on_each_pair's_order": {"agree": 2, "disagree": 0, "too_close_to_tell": 1}}, "HSE06 against r²SCAN": {"on_each_member's_sign": {"agree": 3, "disagree": 0}, "on_each_pair's_order": {"agree": 2, "disagree": 0, "too_close_to_tell": 1}, "mean_difference": 0.0167, "mean_absolute_difference_as_percent_of_the_mean_size": 0.0, "mean_absolute_difference_in_changes_between_members_as_percent_of_their_mean_size": 4.4}, "PBEsol against r²SCAN": {"on_each_member's_sign": {"agree": 3, "disagree": 0}, "on_each_pair's_order": {"agree": 3, "disagree": 0}, "mean_difference": -0.107, "mean_absolute_difference_as_percent_of_the_mean_size": 0.0, "mean_absolute_difference_in_changes_between_members_as_percent_of_their_mean_size": 8.9}}}, {"quantity": "shift from free CoCp(CO)2's Co bonded to 7 C, in eV", "methods_and_checks": ["Plane-wave PAW DFT in VASP 6.6.1, as the difference of total energies with and without a core hole, corrected on a surface for the hole's periodic images. Each functional takes the same structure, which r²SCAN+rVV10 in our DFT code relaxed, mostly from a learned potential's proposal. Each element's binding energies are tied to one measured line, so the functionals' agreement on their size shows little, and it's their changes between members that test them. The runs have a frozen core, and on our test molecules r²SCAN's 2p shifts of Al, Si, P and S were on average 6 to 7% larger than all-electron PySCF's, by up to 0.6 eV, and some metals' were off by as large a share or more. A small shift whose initial- and final-state parts nearly cancel can be off by a larger one. A member with unlike atoms of an element gives the sort that its note names. Unless the quantity names an element, that atom can be of another element from one member to the next, as the one that binds comes first. Outside metals each face has its own zero, its vacuum level, so a change of binding energy between faces includes that of their potentials, and spectra wouldn't show it as it stands. Members can differ in their site and coverage, and their own records have the known errors."], "members": [{"member": "amorphous Al₂O₃ with 7.2 OH per nm²", "note": "2p3/2 of Co in CoCp(CO)2, bonded to 7 C; counted from free CoCp(CO)2's Co bonded to 7 C; its sort is unchecked against measurements", "r²SCAN": 0.14, "HSE06": 0.16, "PBEsol": 0.07}, {"member": "amorphous SiO₂ with 4.1 OH per nm²", "note": "2p3/2 of Co in CoCp(CO)2 (which has no bond to the surface), bonded to 7 C; counted from free CoCp(CO)2's Co bonded to 7 C; its sort is unchecked against measurements", "r²SCAN": -0.19, "HSE06": -0.18, "PBEsol": -0.23}, {"member": "amorphous InGaZnO₄ with 6.9 OH per nm²", "note": "2p3/2 of Co in CoCp(CO)2 (which has no bond to the surface), bonded to 7 C; counted from free CoCp(CO)2's Co bonded to 7 C; its sort is unchecked against measurements", "r²SCAN": -0.3, "HSE06": -0.28, "PBEsol": -0.38}], "agreement": {"margin": 0.1, "all methods": {"on_each_member's_sign": {"agree": 2, "disagree": 0, "too_close_to_tell": 1}, "on_each_pair's_order": {"agree": 2, "disagree": 0, "too_close_to_tell": 1}}, "HSE06 against r²SCAN": {"on_each_member's_sign": {"agree": 3, "disagree": 0}, "on_each_pair's_order": {"agree": 2, "disagree": 0, "too_close_to_tell": 1}, "mean_difference": 0.0167, "mean_absolute_difference_as_percent_of_the_mean_size": 7.9, "mean_absolute_difference_in_changes_between_members_as_percent_of_their_mean_size": 2.3}, "PBEsol against r²SCAN": {"on_each_member's_sign": {"agree": 2, "disagree": 0, "too_close_to_tell": 1}, "on_each_pair's_order": {"agree": 3, "disagree": 0}, "mean_difference": -0.0633, "mean_absolute_difference_as_percent_of_the_mean_size": 30.2, "mean_absolute_difference_in_changes_between_members_as_percent_of_their_mean_size": 9.1}}}, {"quantity": "O 1s binding energy from the clean face's vacuum level, in eV", "methods_and_checks": ["Plane-wave PAW DFT in VASP 6.6.1, as the difference of total energies with and without a core hole, corrected on a surface for the hole's periodic images. Each functional takes the same structure, which r²SCAN+rVV10 in our DFT code relaxed, mostly from a learned potential's proposal. Each element's binding energies are tied to one measured line, so the functionals' agreement on their size shows little, and it's their changes between members that test them. The runs have a frozen core, and on our test molecules r²SCAN's 2p shifts of Al, Si, P and S were on average 6 to 7% larger than all-electron PySCF's, by up to 0.6 eV, and some metals' were off by as large a share or more. A small shift whose initial- and final-state parts nearly cancel can be off by a larger one. A member with unlike atoms of an element gives the sort that its note names. Unless the quantity names an element, that atom can be of another element from one member to the next, as the one that binds comes first. Outside metals each face has its own zero, its vacuum level, so a change of binding energy between faces includes that of their potentials, and spectra wouldn't show it as it stands. Members can differ in their site and coverage, and their own records have the known errors."], "members": [{"member": "amorphous Al₂O₃ with 7.2 OH per nm²", "note": "1s of O in CoCp(CO)2, bonded to C, and to Al of the surface; its sort is unchecked against measurements", "r²SCAN": 539.21, "HSE06": 539.25, "PBEsol": 539.19}, {"member": "amorphous SiO₂ with 4.1 OH per nm²", "note": "1s of O in CoCp(CO)2 (which has no bond to the surface), bonded to C; its sort is unchecked against measurements", "r²SCAN": 538.74, "HSE06": 538.84, "PBEsol": 538.76}, {"member": "amorphous InGaZnO₄ with 6.9 OH per nm²", "note": "1s of O in CoCp(CO)2 (which has no bond to the surface), bonded to C; its sort is unchecked against measurements", "r²SCAN": 538.65, "HSE06": 538.74, "PBEsol": 538.6}], "agreement": {"margin": 0.1, "all methods": {"on_each_member's_sign": {"agree": 3, "disagree": 0}, "on_each_pair's_order": {"agree": 2, "disagree": 0, "too_close_to_tell": 1}}, "HSE06 against r²SCAN": {"on_each_member's_sign": {"agree": 3, "disagree": 0}, "on_each_pair's_order": {"agree": 2, "disagree": 0, "too_close_to_tell": 1}, "mean_difference": 0.0767, "mean_absolute_difference_as_percent_of_the_mean_size": 0.0, "mean_absolute_difference_in_changes_between_members_as_percent_of_their_mean_size": 10.7}, "PBEsol against r²SCAN": {"on_each_member's_sign": {"agree": 3, "disagree": 0}, "on_each_pair's_order": {"agree": 2, "disagree": 0, "too_close_to_tell": 1}, "mean_difference": -0.0167, "mean_absolute_difference_as_percent_of_the_mean_size": 0.0, "mean_absolute_difference_in_changes_between_members_as_percent_of_their_mean_size": 12.5}}}, {"quantity": "shift from free CoCp(CO)2's O bonded to C, in eV", "methods_and_checks": ["Plane-wave PAW DFT in VASP 6.6.1, as the difference of total energies with and without a core hole, corrected on a surface for the hole's periodic images. Each functional takes the same structure, which r²SCAN+rVV10 in our DFT code relaxed, mostly from a learned potential's proposal. Each element's binding energies are tied to one measured line, so the functionals' agreement on their size shows little, and it's their changes between members that test them. The runs have a frozen core, and on our test molecules r²SCAN's 2p shifts of Al, Si, P and S were on average 6 to 7% larger than all-electron PySCF's, by up to 0.6 eV, and some metals' were off by as large a share or more. A small shift whose initial- and final-state parts nearly cancel can be off by a larger one. A member with unlike atoms of an element gives the sort that its note names. Unless the quantity names an element, that atom can be of another element from one member to the next, as the one that binds comes first. Outside metals each face has its own zero, its vacuum level, so a change of binding energy between faces includes that of their potentials, and spectra wouldn't show it as it stands. Members can differ in their site and coverage, and their own records have the known errors."], "members": [{"member": "amorphous Al₂O₃ with 7.2 OH per nm²", "note": "1s of O in CoCp(CO)2, bonded to C, and to Al of the surface; counted from free CoCp(CO)2's O bonded to C; its sort is unchecked against measurements", "r²SCAN": 0.19, "HSE06": 0.15, "PBEsol": 0.11}, {"member": "amorphous SiO₂ with 4.1 OH per nm²", "note": "1s of O in CoCp(CO)2 (which has no bond to the surface), bonded to C; counted from free CoCp(CO)2's O bonded to C; its sort is unchecked against measurements", "r²SCAN": -0.28, "HSE06": -0.27, "PBEsol": -0.32}, {"member": "amorphous InGaZnO₄ with 6.9 OH per nm²", "note": "1s of O in CoCp(CO)2 (which has no bond to the surface), bonded to C; counted from free CoCp(CO)2's O bonded to C; its sort is unchecked against measurements", "r²SCAN": -0.38, "HSE06": -0.37, "PBEsol": -0.49}], "agreement": {"margin": 0.1, "all methods": {"on_each_member's_sign": {"agree": 3, "disagree": 0}, "on_each_pair's_order": {"agree": 2, "disagree": 0, "too_close_to_tell": 1}}, "HSE06 against r²SCAN": {"on_each_member's_sign": {"agree": 3, "disagree": 0}, "on_each_pair's_order": {"agree": 2, "disagree": 0, "too_close_to_tell": 1}, "mean_difference": -0.00667, "mean_absolute_difference_as_percent_of_the_mean_size": 7.1, "mean_absolute_difference_in_changes_between_members_as_percent_of_their_mean_size": 8.8}, "PBEsol against r²SCAN": {"on_each_member's_sign": {"agree": 3, "disagree": 0}, "on_each_pair's_order": {"agree": 2, "disagree": 0, "too_close_to_tell": 1}, "mean_difference": -0.0767, "mean_absolute_difference_as_percent_of_the_mean_size": 27.1, "mean_absolute_difference_in_changes_between_members_as_percent_of_their_mean_size": 12.3}}}, {"quantity": "C 1s binding energy from the clean face's vacuum level, in eV", "methods_and_checks": ["Plane-wave PAW DFT in VASP 6.6.1, as the difference of total energies with and without a core hole, corrected on a surface for the hole's periodic images. Each functional takes the same structure, which r²SCAN+rVV10 in our DFT code relaxed, mostly from a learned potential's proposal. Each element's binding energies are tied to one measured line, so the functionals' agreement on their size shows little, and it's their changes between members that test them. The runs have a frozen core, and on our test molecules r²SCAN's 2p shifts of Al, Si, P and S were on average 6 to 7% larger than all-electron PySCF's, by up to 0.6 eV, and some metals' were off by as large a share or more. A small shift whose initial- and final-state parts nearly cancel can be off by a larger one. A member with unlike atoms of an element gives the sort that its note names. Unless the quantity names an element, that atom can be of another element from one member to the next, as the one that binds comes first. Outside metals each face has its own zero, its vacuum level, so a change of binding energy between faces includes that of their potentials, and spectra wouldn't show it as it stands. Members can differ in their site and coverage, and their own records have the known errors."], "members": [{"member": "amorphous Al₂O₃ with 7.2 OH per nm²", "note": "1s of C in CoCp(CO)2, bonded to H, 2 C and Co; its sort is unchecked against measurements", "r²SCAN": 290.8, "HSE06": 290.77, "PBEsol": 290.84}, {"member": "amorphous SiO₂ with 4.1 OH per nm²", "note": "1s of C in CoCp(CO)2 (which has no bond to the surface), bonded to H, 2 C and Co; its sort is unchecked against measurements", "r²SCAN": 290.3, "HSE06": 290.27, "PBEsol": 290.37}, {"member": "amorphous InGaZnO₄ with 6.9 OH per nm²", "note": "1s of C in CoCp(CO)2 (which has no bond to the surface), bonded to O and Co; its own record has a doubt; its sort is unchecked against measurements. Its energy was slow to settle, probably as electrons drifted into a level that the hole pulls down, so every functional's value may include some or all of that transfer.", "HSE06": 292.9, "PBEsol": 292.42}]}, {"quantity": "shift from free CoCp(CO)2's C bonded to H, 2 C and Co, in eV", "methods_and_checks": ["Plane-wave PAW DFT in VASP 6.6.1, as the difference of total energies with and without a core hole, corrected on a surface for the hole's periodic images. Each functional takes the same structure, which r²SCAN+rVV10 in our DFT code relaxed, mostly from a learned potential's proposal. Each element's binding energies are tied to one measured line, so the functionals' agreement on their size shows little, and it's their changes between members that test them. The runs have a frozen core, and on our test molecules r²SCAN's 2p shifts of Al, Si, P and S were on average 6 to 7% larger than all-electron PySCF's, by up to 0.6 eV, and some metals' were off by as large a share or more. A small shift whose initial- and final-state parts nearly cancel can be off by a larger one. A member with unlike atoms of an element gives the sort that its note names. Unless the quantity names an element, that atom can be of another element from one member to the next, as the one that binds comes first. Outside metals each face has its own zero, its vacuum level, so a change of binding energy between faces includes that of their potentials, and spectra wouldn't show it as it stands. Members can differ in their site and coverage, and their own records have the known errors."], "members": [{"member": "amorphous Al₂O₃ with 7.2 OH per nm²", "note": "1s of C in CoCp(CO)2, bonded to H, 2 C and Co; counted from free CoCp(CO)2's C bonded to H, 2 C and Co; its sort is unchecked against measurements", "r²SCAN": -0.11, "HSE06": -0.1, "PBEsol": -0.17}, {"member": "amorphous SiO₂ with 4.1 OH per nm²", "note": "1s of C in CoCp(CO)2 (which has no bond to the surface), bonded to H, 2 C and Co; counted from free CoCp(CO)2's C bonded to H, 2 C and Co; its sort is unchecked against measurements", "r²SCAN": -0.61, "HSE06": -0.6, "PBEsol": -0.65}, {"member": "amorphous InGaZnO₄ with 6.9 OH per nm²", "note": "1s of C in CoCp(CO)2 (which has no bond to the surface), bonded to H, 2 C and Co; counted from free CoCp(CO)2's C bonded to H, 2 C and Co; its sort is unchecked against measurements", "r²SCAN": -0.59, "HSE06": -0.56, "PBEsol": -0.67}], "agreement": {"margin": 0.1, "all methods": {"on_each_member's_sign": {"agree": 2, "disagree": 0, "too_close_to_tell": 1}, "on_each_pair's_order": {"agree": 2, "disagree": 0, "too_close_to_tell": 1}}, "HSE06 against r²SCAN": {"on_each_member's_sign": {"agree": 2, "disagree": 0, "too_close_to_tell": 1}, "on_each_pair's_order": {"agree": 2, "disagree": 0, "too_close_to_tell": 1}, "mean_difference": 0.0167, "mean_absolute_difference_as_percent_of_the_mean_size": 3.8, "mean_absolute_difference_in_changes_between_members_as_percent_of_their_mean_size": 4.0}, "PBEsol against r²SCAN": {"on_each_member's_sign": {"agree": 3, "disagree": 0}, "on_each_pair's_order": {"agree": 2, "disagree": 0, "too_close_to_tell": 1}, "mean_difference": -0.06, "mean_absolute_difference_as_percent_of_the_mean_size": 13.7, "mean_absolute_difference_in_changes_between_members_as_percent_of_their_mean_size": 8.0}}}, {"quantity": "shift from free CoCp(CO)2's C bonded to O and Co, in eV", "methods_and_checks": ["Plane-wave PAW DFT in VASP 6.6.1, as the difference of total energies with and without a core hole, corrected on a surface for the hole's periodic images. Each functional takes the same structure, which r²SCAN+rVV10 in our DFT code relaxed, mostly from a learned potential's proposal. Each element's binding energies are tied to one measured line, so the functionals' agreement on their size shows little, and it's their changes between members that test them. The runs have a frozen core, and on our test molecules r²SCAN's 2p shifts of Al, Si, P and S were on average 6 to 7% larger than all-electron PySCF's, by up to 0.6 eV, and some metals' were off by as large a share or more. A small shift whose initial- and final-state parts nearly cancel can be off by a larger one. A member with unlike atoms of an element gives the sort that its note names. Unless the quantity names an element, that atom can be of another element from one member to the next, as the one that binds comes first. Outside metals each face has its own zero, its vacuum level, so a change of binding energy between faces includes that of their potentials, and spectra wouldn't show it as it stands. Members can differ in their site and coverage, and their own records have the known errors."], "members": [{"member": "amorphous Al₂O₃ with 7.2 OH per nm²", "note": "1s of C in CoCp(CO)2, bonded to O and Co; counted from free CoCp(CO)2's C bonded to O and Co; its sort is unchecked against measurements", "r²SCAN": 0.11, "HSE06": 0.13, "PBEsol": 0.03}, {"member": "amorphous SiO₂ with 4.1 OH per nm²", "note": "1s of C in CoCp(CO)2 (which has no bond to the surface), bonded to O and Co; counted from free CoCp(CO)2's C bonded to O and Co; its sort is unchecked against measurements", "r²SCAN": -0.27, "HSE06": -0.26, "PBEsol": -0.32}, {"member": "amorphous InGaZnO₄ with 6.9 OH per nm²", "note": "1s of C in CoCp(CO)2 (which has no bond to the surface), bonded to O and Co; counted from free CoCp(CO)2's C bonded to O and Co; its own record has a doubt; its sort is unchecked against measurements. Its energy was slow to settle, probably as electrons drifted into a level that the hole pulls down, so every functional's value may include some or all of that transfer.", "HSE06": -0.32, "PBEsol": -0.45}]}]}